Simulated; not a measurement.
{"formula": "SrAu5", "space_group": "P6/mmm", "property": "Bader charges", "method": {"name": "r²SCAN, with Bader's analysis of the density", "program": "our DFT code", "known_error": "In our tests on over 100 crystals, our DFT code's and VASP's mean charges of an element differed by 0.01 e in the median, and by about 0.3 e at most, in perchlorates, where our DFT code's match a calculation with all the electrons."}, "notes": ["Sites are numbered by element in the order of the structure's list, and are given only where an element's atoms differ by 0.05 e or more.", "A Bader charge is not an oxidation state: in a salt it's usually smaller, and in an alloy it also counts how the atoms share the space.", "Our own script averages the atoms' charges, and gives any maximum of the density on a bond between two like atoms of a non-metal or metalloid to those atoms.", "Electrons between the atoms, as in an electride, count as an atom's unless the density has a maximum there.", "The values leave out spin–orbit coupling."], "caution": "The crystal's structure or ground state is in some doubt; see the notes after the results.", "values": {"mean_charges_e": {"Sr": 1.51, "Au": -0.3}, "charges_of_unlike_sites_e": {"Au1": -0.34, "Au2": -0.28}, "mean_basin_volumes_Å3": {"Sr": 19.0, "Au": 21.8}}, "structure": {"cell": {"a": 5.662, "c": 4.607}, "sites": [["Sr", "1a", 0, 0, 0], ["Au", "2c", "1/3", "2/3", 0], ["Au", "3g", 0.5, 0, 0.5]], "relaxed_in": "r²SCAN", "starting_structure": "a measured one from the Crystallography Open Database"}, "ground_state": {"method": "r²SCAN", "program": "our DFT code", "energy_above_hull_meV_per_atom": 0, "magnetic_order": "none"}, "notes_on_the_results": {"notes": ["The remaining notes are on the crystal's structure and ground state.", "Learned potentials relaxed some other structures of this formula and put them higher, and DFT didn't calculate them, so one may still be lower."]}, "run_times": {"this_property": ["Our DFT code, r²SCAN single point with Bader charges (6 atoms, 891 k-points): 14 s on 4 vCPUs (Intel Xeon)."]}}